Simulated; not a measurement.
{"formula": "BiOCl", "space_group": "P4/nmm", "property": "the electronic and static permittivities, Born charges and optical vibrations at Γ", "method": {"name": "the dielectric response, starting from the crystal as relaxed in B3LYP", "program": "our DFT code", "run_in": "B3LYP", "as_run": ["Our DFT code calculated the response to a field and the vibrations at Γ by perturbation theory in B3LYP, for the relaxed crystal."], "by_quantity": ["birefringence: B3LYP, of the electrons alone, at long wavelengths; in size", "refractive index: B3LYP, of the electrons alone, at long wavelengths"], "in_general": "Perturbation theory gives the electronic permittivity and, except in most magnets, the Born charges. Where it can't take the ground state's functional, another stands in. Harmonic vibrations give the ions' part. Against measurements, r²SCAN's electronic permittivity was typically 5% off (HSE06's 2%), at worst 31% high or 66% low, and the top frequency 3%. Across 120 crystals, r²SCAN's static permittivity was typically 4% off below 20, and 21% above. Our DFT code gives the electrons' response and force constants. A repeat uses VASP. Our own scripts take slopes where runs give only forces or Berry phases, impose symmetry and sum rules, find the modes, and apply Gonze and Lee's formulas."}, "notes": ["Our DFT code calculated the response to a field and the vibrations at Γ by perturbation theory in B3LYP, for the relaxed crystal."], "caution": "Some of these results are doubtful; see the notes after them.", "values": {"electronic_permittivity": 4.39, "static_permittivity": 104.8, "refractive_index": 2.095, "birefringence": 0.484, "lowest_optical_vibration_at_Γ_in_cm⁻¹": 45, "highest_vibration_at_Γ_without_the_longitudinal_shift_in_cm⁻¹": 503, "highest_vibration_at_Γ_with_the_longitudinal_shift_in_cm⁻¹": 537}, "structure": {"origin_choice": 2, "cell": {"a": 3.909, "c": 8.863}, "sites": [["Bi", "2c", 0.25, 0.25, 0.143], ["O", "2a", 0.75, 0.25, 0], ["Cl", "2c", 0.25, 0.25, 0.6951]], "relaxed_in": "B3LYP", "starting_structure": "a measured one from the Crystallography Open Database"}, "notes_on_the_results": {"notes": ["Electronic permittivity ε∞, with the ions held: 5.03 in the plane of a and b and 3.10 along c, with a mean of 4.39. Well below the gap and above the vibrations, the mean gives a refractive index of 2.095, and the birefringence is 0.484, with the lower index for a field along c.", "Born charges in e, as means over directions: Bi +4.39 (principal values +2.35, +5.41 and +5.41), O −2.72 (principal values −3.35, −3.35 and −1.47), Cl −1.67 (principal values −2.06, −2.06 and −0.89).", "Static permittivity, with the ions free and the cell held: 155 in the plane of a and b and 4.76 along c, with a mean of 105. Of the 100 that the ions add to the mean, 96.0 comes from the vibration at 45 cm⁻¹ (kinetic energy 78% Cl and 18% Bi). The polar vibrations' mean frequency, weighted by what each adds and taken over inverse squares, is 46 cm⁻¹.", "Optical vibrations at Γ, without the longitudinal shift, in cm⁻¹: 45* (×2), 51 (×2), 96 (×2), 134, 150*, 187, 266* (×2), 383, 442 (×2), 503*. Those marked * are infrared-active. The lowest one's kinetic energy is 78% Cl and 18% Bi, and the highest one's 94% O. With the field that a long polar wave brings, the highest frequency in any direction is 537 cm⁻¹."], "on_the_method": {"caveats": ["Its layers, chains or molecules are all but unbound in this functional, so its volume probably depends on where the relaxation stopped."]}}, "run_times": {"this_calculation": ["Our DFT code, B3LYP DFPT Γ-point phonons with their ground state (6 atoms, 64 k-points): 2.0 min on 16 vCPUs (AMD EPYC).", "Our DFT code, B3LYP single point (6 atoms, 16 k-points): 6 s on 16 vCPUs (Intel Xeon).", "Our DFT code, B3LYP DFPT permittivity and Born charges with their ground state, 2 runs (6 atoms): 38 s (16 k-points) and 76 s (72 k-points) on 16 vCPUs (AMD EPYC).", "Together these used 64 vCPU-minutes."]}}